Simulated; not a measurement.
{"series": "XPS lines: Interstitial O, in a stack of amorphous Al₂O₃ between Mo(110) electrodes with 6.2 more O per nm², by its depth", "what_changes": "its depth. The atom with the hole differs too, as each member says", "about": "These values are gathered from the members' own records, and the series may have further members that aren't given here. A pair of members is compared in the methods that have both. The methods disagree on it if two put it in opposite orders, each by more than any stated margin, and it's otherwise too close to tell if one is within that margin. Signs are counted likewise. A percentage is null where the mean size is within the margin. Agreement between methods doesn't show that they're right.", "quantities": [{"quantity": "the change that the defect makes in an atom's Al 2p binding energy, in eV", "methods_and_checks": ["XPS binding energies by ΔSCF in VASP 6.6.1, with plane waves to 420 eV and PAW potentials, in the meta-GGA r²SCAN, the meta-GGA LAK and the GGA PBEsol, each self-consistent. A binding energy is the total energy with one core electron taken from one atom, less the ground state's, with the atoms held. The valence electrons relax about the hole. The hole is spherical and has no spin, and the other core electrons are frozen, so there are no multiplets, spin–orbit splittings, satellites or widths. The structures were relaxed beforehand in our DFT code's r²SCAN. The runs have the one k-point (¼, ¼, 0), 0.2 eV of Gaussian smearing and no spin. The electron goes to the Fermi level, so the cell stays neutral. The hole's periodic images are removed by this study's own model of a Gaussian charge between grounded plates, with the oxide's calculated optical permittivity. The metal's electrons screen the hole, partly on its own atom, whose gain is counted in the bands within about 1 eV of the Fermi level. Holes are made only in the metal and within about 5.5 Å of it, since in so small a cell a further one and its images can pull the oxide's conduction band down to the Fermi level. The defect has the lowest form that a search found near its site, from starts that were built by rule or proposed by learned potentials. It's named as it was built, and its bonds show what it became. Only a few of the added and near atoms have a hole. Most near ones were picked for a bond to an added atom or for the largest change of their potential in our DFT code, so they aren't typical. The Fermi level sets its charge. Its own images are removed by that model too, with the static permittivity and a charge that is fitted to the far atoms' levels. Each binding energy is calculated as a difference from the same line in a gas, and put on an absolute scale by the measured Al 2p at 79.33 eV in Al(C₅H₇O₂)₃ (as given in Schaaf, Lawrence Berkeley Laboratory preprint LBL-4176, 1975, on an old scale that is probably about 0.2 eV low). A shift uses no measured value. Against measurements, this study's HSE06 values (r²SCAN's at metals) were off on average by 0.32 eV (28.4%) in 55 shifts of atoms at interfaces or defects (with the right sign in 50 of the 51 of 0.3 eV or more), 0.33 eV (12.1%) in 16 shifts between layers (with the right sign in 16 of the 16 of 0.3 eV or more) and 0.42 eV (42% of a typical shift of 1 eV) in 38 lines counted from another element's or from a metal's Fermi level. Our marks are 25% with nine right signs in ten for each of the first two groups, and 0.5 eV for the third. By those, the first misses. Without GeO₂'s values, whose miss led us to change Ge's PAW file, the first group was 0.29 eV (26.6%) off, and the first misses. 49 more measured values have no calculated one. A measured peak's assignment to a bonding is itself often inferred, and some were measured on another shell, as Ga's and Ge's 3d. As a test of the frozen core, HSE06's shifts between gas molecules were set against all-electron ΔSCF in PySCF: Al 2p was, on average over 2 shifts, 0.15 eV (12%) off. Each value is one atom's, in one small model, and atoms of one bonding differ by a few tenths of an eV in a glass. The core is frozen but for the hole."], "members": [{"member": "interstitial O, 3.5 Å into the amorphous Al₂O₃ from the electrode's outer plane at interface 1: Al217, bonded to the added O, with bonds to six O", "note": "With the defect, the added O260 has taken the site of O130, which has moved by 2.4 Å; 6 bonds beyond the defect's own atoms have formed or broken, so the changes include a rearrangement of the stack.", "r²SCAN": -0.31, "LAK": -0.32, "PBEsol": -0.26}, {"member": "interstitial O, 1.1 Å outside the electrode's outer plane at interface 2: Al178, bonded to the added O, with bonds to five O", "r²SCAN": -0.03, "LAK": -0.07, "PBEsol": 0.0}], "agreement": {"margin": 0.1, "all methods": {"on_each_member's_sign": {"agree": 1, "disagree": 0, "too_close_to_tell": 1}, "on_each_pair's_order": {"agree": 1, "disagree": 0}}, "LAK against r²SCAN": {"on_each_member's_sign": {"agree": 1, "disagree": 0, "too_close_to_tell": 1}, "on_each_pair's_order": {"agree": 1, "disagree": 0}, "mean_difference": -0.025, "mean_absolute_difference_as_percent_of_the_mean_size": 14.7, "mean_absolute_difference_in_changes_between_members_as_percent_of_their_mean_size": 10.7}, "PBEsol against r²SCAN": {"on_each_member's_sign": {"agree": 1, "disagree": 0, "too_close_to_tell": 1}, "on_each_pair's_order": {"agree": 1, "disagree": 0}, "mean_difference": 0.04, "mean_absolute_difference_as_percent_of_the_mean_size": 23.5, "mean_absolute_difference_in_changes_between_members_as_percent_of_their_mean_size": 7.1}}}, {"quantity": "the change that the defect makes in an atom's O 1s binding energy, in eV", "methods_and_checks": ["XPS binding energies by ΔSCF in VASP 6.6.1, with plane waves to 420 eV and PAW potentials, in the meta-GGA r²SCAN, the meta-GGA LAK and the GGA PBEsol, each self-consistent. A binding energy is the total energy with one core electron taken from one atom, less the ground state's, with the atoms held. The valence electrons relax about the hole. The hole is spherical and has no spin, and the other core electrons are frozen, so there are no multiplets, spin–orbit splittings, satellites or widths. The structures were relaxed beforehand in our DFT code's r²SCAN. The runs have the one k-point (¼, ¼, 0), 0.2 eV of Gaussian smearing and no spin. The electron goes to the Fermi level, so the cell stays neutral. The hole's periodic images are removed by this study's own model of a Gaussian charge between grounded plates, with the oxide's calculated optical permittivity. The metal's electrons screen the hole, partly on its own atom, whose gain is counted in the bands within about 1 eV of the Fermi level. Holes are made only in the metal and within about 5.5 Å of it, since in so small a cell a further one and its images can pull the oxide's conduction band down to the Fermi level. The defect has the lowest form that a search found near its site, from starts that were built by rule or proposed by learned potentials. It's named as it was built, and its bonds show what it became. Only a few of the added and near atoms have a hole. Most near ones were picked for a bond to an added atom or for the largest change of their potential in our DFT code, so they aren't typical. The Fermi level sets its charge. Its own images are removed by that model too, with the static permittivity and a charge that is fitted to the far atoms' levels. Each binding energy is calculated as a difference from the same line in a gas, and put on an absolute scale by the measured O 1s at 539.9 eV in H₂O (as given in Huang, J. Chem. Theory Comput., 20, 7990, 2024). A shift uses no measured value. Against measurements, this study's HSE06 values (r²SCAN's at metals) were off on average by 0.32 eV (28.4%) in 55 shifts of atoms at interfaces or defects (with the right sign in 50 of the 51 of 0.3 eV or more), 0.33 eV (12.1%) in 16 shifts between layers (with the right sign in 16 of the 16 of 0.3 eV or more) and 0.42 eV (42% of a typical shift of 1 eV) in 38 lines counted from another element's or from a metal's Fermi level. Our marks are 25% with nine right signs in ten for each of the first two groups, and 0.5 eV for the third. By those, the first misses. Without GeO₂'s values, whose miss led us to change Ge's PAW file, the first group was 0.29 eV (26.6%) off, and the first misses. 49 more measured values have no calculated one. A measured peak's assignment to a bonding is itself often inferred, and some were measured on another shell, as Ga's and Ge's 3d. Of the shifts in the first two groups, O's 12 were 0.50 eV (32.1%) off. As a test of the frozen core, HSE06's shifts between gas molecules were set against all-electron ΔSCF in PySCF: O 1s was, on average over 15 shifts, 0.02 eV (1%) off. Each value is one atom's, in one small model, and atoms of one bonding differ by a few tenths of an eV in a glass. The core is frozen but for the hole."], "members": [{"member": "interstitial O, 3.5 Å into the amorphous Al₂O₃ from the electrode's outer plane at interface 1: O172, 2.7 Å from the defect's centre, with bonds to three Al", "note": "With the defect, the added O260 has taken the site of O130, which has moved by 2.4 Å; 6 bonds beyond the defect's own atoms have formed or broken, so the changes include a rearrangement of the stack.", "r²SCAN": -0.69, "LAK": -0.69, "PBEsol": -0.61}, {"member": "interstitial O, 1.1 Å outside the electrode's outer plane at interface 2: O231, 2.7 Å from the defect's centre, with bonds to two Al and one Mo", "r²SCAN": -0.3, "LAK": -0.28, "PBEsol": -0.31}], "agreement": {"margin": 0.1, "all methods": {"on_each_member's_sign": {"agree": 2, "disagree": 0}, "on_each_pair's_order": {"agree": 1, "disagree": 0}}, "LAK against r²SCAN": {"on_each_member's_sign": {"agree": 2, "disagree": 0}, "on_each_pair's_order": {"agree": 1, "disagree": 0}, "mean_difference": 0.01, "mean_absolute_difference_as_percent_of_the_mean_size": 2.0, "mean_absolute_difference_in_changes_between_members_as_percent_of_their_mean_size": 5.1}, "PBEsol against r²SCAN": {"on_each_member's_sign": {"agree": 2, "disagree": 0}, "on_each_pair's_order": {"agree": 1, "disagree": 0}, "mean_difference": 0.035, "mean_absolute_difference_as_percent_of_the_mean_size": 9.1, "mean_absolute_difference_in_changes_between_members_as_percent_of_their_mean_size": 23.1}}}, {"quantity": "the added atom's O 1s binding energy from the Fermi level, in eV", "methods_and_checks": ["XPS binding energies by ΔSCF in VASP 6.6.1, with plane waves to 420 eV and PAW potentials, in the meta-GGA r²SCAN, the meta-GGA LAK and the GGA PBEsol, each self-consistent. A binding energy is the total energy with one core electron taken from one atom, less the ground state's, with the atoms held. The valence electrons relax about the hole. The hole is spherical and has no spin, and the other core electrons are frozen, so there are no multiplets, spin–orbit splittings, satellites or widths. The structures were relaxed beforehand in our DFT code's r²SCAN. The runs have the one k-point (¼, ¼, 0), 0.2 eV of Gaussian smearing and no spin. The electron goes to the Fermi level, so the cell stays neutral. The hole's periodic images are removed by this study's own model of a Gaussian charge between grounded plates, with the oxide's calculated optical permittivity. The metal's electrons screen the hole, partly on its own atom, whose gain is counted in the bands within about 1 eV of the Fermi level. Holes are made only in the metal and within about 5.5 Å of it, since in so small a cell a further one and its images can pull the oxide's conduction band down to the Fermi level. The defect has the lowest form that a search found near its site, from starts that were built by rule or proposed by learned potentials. It's named as it was built, and its bonds show what it became. Only a few of the added and near atoms have a hole. Most near ones were picked for a bond to an added atom or for the largest change of their potential in our DFT code, so they aren't typical. The Fermi level sets its charge. Its own images are removed by that model too, with the static permittivity and a charge that is fitted to the far atoms' levels. Each binding energy is calculated as a difference from the same line in a gas, and put on an absolute scale by the measured O 1s at 539.9 eV in H₂O (as given in Huang, J. Chem. Theory Comput., 20, 7990, 2024). A shift uses no measured value. Against measurements, this study's HSE06 values (r²SCAN's at metals) were off on average by 0.32 eV (28.4%) in 55 shifts of atoms at interfaces or defects (with the right sign in 50 of the 51 of 0.3 eV or more), 0.33 eV (12.1%) in 16 shifts between layers (with the right sign in 16 of the 16 of 0.3 eV or more) and 0.42 eV (42% of a typical shift of 1 eV) in 38 lines counted from another element's or from a metal's Fermi level. Our marks are 25% with nine right signs in ten for each of the first two groups, and 0.5 eV for the third. By those, the first misses. Without GeO₂'s values, whose miss led us to change Ge's PAW file, the first group was 0.29 eV (26.6%) off, and the first misses. 49 more measured values have no calculated one. A measured peak's assignment to a bonding is itself often inferred, and some were measured on another shell, as Ga's and Ge's 3d. Of the shifts in the first two groups, O's 12 were 0.50 eV (32.1%) off. As a test of the frozen core, HSE06's shifts between gas molecules were set against all-electron ΔSCF in PySCF: O 1s was, on average over 15 shifts, 0.02 eV (1%) off. Each value is one atom's, in one small model, and atoms of one bonding differ by a few tenths of an eV in a glass. The core is frozen but for the hole."], "members": [{"member": "interstitial O, 3.5 Å into the amorphous Al₂O₃ from the electrode's outer plane at interface 1: O260, added, with bonds to three Al", "note": "With the defect, the added O260 has taken the site of O130, which has moved by 2.4 Å; 6 bonds beyond the defect's own atoms have formed or broken, so the changes include a rearrangement of the stack.", "r²SCAN": 531.69, "LAK": 531.68, "PBEsol": 531.77}, {"member": "interstitial O, 1.1 Å outside the electrode's outer plane at interface 2: O260, added, with bonds to three Mo and one Al", "r²SCAN": 530.68, "LAK": 530.53, "PBEsol": 530.96}], "agreement": {"margin": 0.1, "all methods": {"on_each_member's_sign": {"agree": 2, "disagree": 0}, "on_each_pair's_order": {"agree": 1, "disagree": 0}}, "LAK against r²SCAN": {"on_each_member's_sign": {"agree": 2, "disagree": 0}, "on_each_pair's_order": {"agree": 1, "disagree": 0}, "mean_difference": -0.08, "mean_absolute_difference_as_percent_of_the_mean_size": 0.0, "mean_absolute_difference_in_changes_between_members_as_percent_of_their_mean_size": 13.9}, "PBEsol against r²SCAN": {"on_each_member's_sign": {"agree": 2, "disagree": 0}, "on_each_pair's_order": {"agree": 1, "disagree": 0}, "mean_difference": 0.18, "mean_absolute_difference_as_percent_of_the_mean_size": 0.0, "mean_absolute_difference_in_changes_between_members_as_percent_of_their_mean_size": 19.8}}}]}